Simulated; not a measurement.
{"film": "amorphous In₂O₃", "gas": "NH₃", "bond": "In–O", "reaction": "In–O + NH₃ → In–NH₂ + H–O", "method": "Plane-wave PAW DFT in VASP 6.6.1, at Γ, in fixed periodic cells with one molecule and no spin. The learned potential PET-MAD, with D3(BJ), proposed paths from each bond's roomiest sides, chose the bonds that DFT repeats, and chose the optimiser's steps. r²SCAN+rVV10 converged every minimum and saddle on its own forces at 400 eV, and relaxed down both sides of each saddle. Vibrations, and the energies that an outcome or a doubt quotes, are also at those settings. The other energies are single points at those structures, at 600 eV and with harder PAW datasets for most non-metals, in r²SCAN+rVV10, r²SCAN, rev-vdW-DF2 and PBE0-D3(BJ), of which the last three may prefer other structures. The top and the products were also tried as a triplet and with opposed spins, in r²SCAN+rVV10.", "cells": "The film is modelled by 6 periodic cells, with no surface, which were chosen from 8 for a low energy and a wide gap. First the learned potential PET-MAD-S 1.6 quenched them from the melt at a median of about 60 K/ps, with springs to keep hot anions from pairing. r²SCAN, in an earlier build of our DFT code, then aged each by keeping whichever of over 100 local disturbances lowered it, and r²SCAN+rVV10 relaxed it to zero stress. This record uses 3 of them, with their atoms relaxed again in VASP.", "atoms_in_a_cell": {"In": 42, "O": 63}, "check_against_measurements": "These reactions missed our check against the literature, which is thin, and covers only H₂O and H₂ at Si–O, Ge–O, Si–Si and Si–N. With zero-point energies, r²SCAN+rVV10's lowest energies of reaction were 0.5 to 1.6 eV under four measured enthalpies, in silica, a sodium silicate and amorphous silicon, with one sign right. That mean error of 1.1 eV, or 530% of their size, misses both our first mark of 35% and the looser 0.3 eV that replaced it. Looking afterwards, we found each measured value between our lowest and typical ones, so these quickly made cells' most strained bonds are probably weaker than those that such measurements see. Only two of three measured orders were right, as H₂ came out harder to free from silicon than from its nitride. Two barriers met their mark of 25% on average, which says little: H₂'s release from silicon was 36% too high, and SiO₂'s typical barrier for H₂O matched a value that a model only extrapolates from the growth of cracks.", "known_errors": "In 14 such reactions of small molecules, all four functionals put the top too low against CCSD(T), by 0.16 to 0.23 eV on average (12 to 18%). So their agreement doesn't bound the error, and a rate may be 10³ to 10⁴ times too high at 25 °C, though tunnelling would raise the true one. Their energies of reaction were 0.03 to 0.05 eV off (4 to 8%). At 26 bonds in films, none of them a sulphide or selenide, our second DFT code agreed in r²SCAN+rVV10 to about 0.01 eV (1 to 2%). So did a 2×2×2 mesh, but for In₂O₃ and silicon's Si–Si, where it was 0.05 to 0.08 eV higher (3 to 13%). The search can miss the molecule's lowest pose near a bond, which leaves a barrier too low. The rest is by the learned potential. In a cell twice as wide, tops moved by 0.05 eV on average (3%) and products by 0.08 eV (13%), mostly down. The choice of random bonds leaves a typical value unsure by about 0.2 eV (11% of a top, and 27% of an energy of reaction), and a lowest value depends on these cells' few most strained bonds. The search is less sure in a film with a metal. In three of six such cases, twice the effort found a top or products 0.3 to 0.4 eV lower (about half the lowest values' mean size). It moved medians by up to 0.4 eV (45% of their mean size) for H₂O, and by up to 1.9 eV (160%) for HBr in Al₂O₃, so a large molecule's typical values in a dense film mean little.", "definitions": "The molecule H–Y splits across one of the film's bonds M–X, to give M–Y and X–H. Here M is In, X is O, and Y is the molecule's N. At a metal, Y usually ends among several cations, of which M is only one and needn't be the nearest, so a film's different bonds can give much the same products. Energies over the free gas include the strain of making room in a cell of fixed volume, which a surface would spare, and which can outweigh the bonds' own energies in a dense film or for a large molecule. The molecule reacts alone, inside the film. A second molecule, a surface, a charge or a radical can lower the barrier greatly. Other reactions, as where H goes to an atom that isn't bonded to M, weren't searched, and may be easier or end lower. These products too may lie lower once they have moved further apart. The top is the path's highest saddle, and the barrier counts from the lowest minimum found before it, which is usually the intact molecule near the bond or bound to M. Its way through the film to that minimum isn't included, and may be the slower step. The potential also proposed other forms of the molecule and of the products near the path's two ends, and the ways between those and the path weren't followed. The energy of reaction is that of the products' lowest form found. Where the film relaxed lower once the gas was taken away, energies count from that. Rates are for one bond, by harmonic transition-state theory, with no tunnelling or back reaction. Only the molecule, M, X and X's own H vibrate, none more softly than 60 cm⁻¹. A prefactor goes with the barrier as given, and so holds the zero-point term. The rate at 1 bar is the rate once there times the chance that a molecule is there, in equilibrium with an ideal gas, and free energies have each gas at 1 bar. The film needn't last at these temperatures.", "search": "The cells have 700 such bonds. The potential searched 24 at random, and 24 more whose tops or products were their cell's lowest in a quicker look at the rest. At the random ones it found a saddle at 17, products that didn't last at 4, other bonds reacting too or instead at 2 and the molecule falling apart once it was put there at 1. Those counts aren't DFT's. At each bond with a barrier the potential then tried eight more poses of the intact molecule, and any in which the film had moved far or settled was passed over. DFT relaxed the lowest if it looked likely to add at least 0.08 eV and a tenth to the barrier, beyond any lasting change of the film at the path's start. ", "summary_eV": {"the lowest top over the free gas": {"r²SCAN+rVV10": 0.7, "r²SCAN": 1.03, "rev-vdW-DF2": 1.11, "PBE0-D3(BJ)": 0.47}, "the barrier at the bond with the lowest top": {"r²SCAN+rVV10": 0.31, "r²SCAN": 0.32, "rev-vdW-DF2": 0.37, "PBE0-D3(BJ)": 0.28}, "the lowest energy of reaction": {"r²SCAN+rVV10": 0.11, "r²SCAN": 0.42, "rev-vdW-DF2": 0.54, "PBE0-D3(BJ)": -0.28}, "a typical top over the free gas": {"r²SCAN+rVV10": 2.61, "r²SCAN": 2.94, "rev-vdW-DF2": 2.93, "PBE0-D3(BJ)": 2.41, "note": "It's over 3 bonds. M and X stay bonded at 2 of them. A doubt at one of them: With the gas taken from the path's start, the film relaxes to a form 0.89 eV over its first, so energies over the bare film may be too high by as much, and the barrier off by as much."}, "a typical barrier": {"note": "None is given at a metal, where it would mostly measure dragging a bound molecule from another cation to a crowded bond."}, "a typical energy of reaction": {"r²SCAN+rVV10": 1.72, "r²SCAN": 2.04, "rev-vdW-DF2": 2.09, "PBE0-D3(BJ)": 1.41, "note": "It's over 3 bonds. M and X stay bonded at 2 of them. A doubt at one of them: With the gas taken from the path's start, the film relaxes to a form 0.89 eV over its first, so energies over the bare film may be too high by as much, and the barrier off by as much."}}, "methods_agree_on": {"the sign of the lowest energy of reaction": false, "the sign of a typical energy of reaction": true, "the order of the bonds' tops": true, "the order of their energies of reaction": false}, "bonds": [{"cell": 1, "atoms_M_and_X": [18, 82], "chosen_for": "being typical", "no_result": "r²SCAN+rVV10 gave no result here. The search hadn't ended after 53 DFT calculations."}, {"cell": 2, "atoms_M_and_X": [30, 80], "chosen_for": "a low top", "outcome": "The path has one saddle. The molecule rests on another atom than M, and the barrier includes its move from there, where it may split more easily. M and X are still bonded at the path's end, so any barrier to their parting isn't included.", "over_the_free_gas_and_the_bare_film_eV": {"before the top": {"r²SCAN+rVV10": 0.59, "r²SCAN": 0.91, "rev-vdW-DF2": 1.01, "PBE0-D3(BJ)": 0.43}, "top": {"r²SCAN+rVV10": 0.76, "r²SCAN": 1.09, "rev-vdW-DF2": 1.2, "PBE0-D3(BJ)": 0.61}, "products": {"r²SCAN+rVV10": 0.61, "r²SCAN": 0.93, "rev-vdW-DF2": 1.08, "PBE0-D3(BJ)": 0.41}}, "barrier_eV": {"r²SCAN+rVV10": 0.18, "r²SCAN": 0.18, "rev-vdW-DF2": 0.19, "PBE0-D3(BJ)": 0.18}, "r²SCAN+rVV10": {"zero-point_energies_to_add_eV": {"before the top": 0.13, "top": 0.0, "products": 0.11}, "top's_imaginary_wavenumber_with_the_rest_of_the_film_held_per_cm": 319, "bare_film": {"M's_neighbours_Å": "O 2.05, O 2.10, O 2.12, O 2.19, O 2.21", "X's_neighbours_Å": "In 2.10, In 2.17, In 2.23, In 2.24", "angles_at_X_from_M_degrees": [109, 122, 123], "distances_Å": {"M–X": 2.1}, "Bader_charges": {"M": 1.89, "X": -1.26}, "gap_at_Γ_eV": {"r²SCAN+rVV10": 1.03, "PBE0-D3(BJ)": 2.79}}, "before the top": {"distances_Å": {"M–X": 2.21, "M–Y": 2.86, "Y–H": 1.04, "X–H": 1.54}, "Bader_charges": {"M": 1.91, "X": -1.29, "Y": -1.43, "H": 0.5}, "Y's_neighbours_Å": "H 1.03, H 1.04, H 1.04, In 2.14", "other_bonds_changed": {"made": {"In–N(Y)": 1, "In–O": 7, "In(M)–O": 1, "In–O(X)": 1}, "parted": {"In–O(X)": 1, "In–O": 7, "In(M)–O": 1}}, "gap_at_Γ_eV": {"r²SCAN+rVV10": 1.25, "PBE0-D3(BJ)": 2.99}}, "top": {"distances_Å": {"M–X": 2.36, "M–Y": 2.58, "Y–H": 1.24, "X–H": 1.18}, "Bader_charges": {"M": 1.92, "X": -1.31, "Y": -1.46, "H": 0.57}, "other_bonds_changed": {"made": {"In–O": 8, "In–N(Y)": 1, "In(M)–O": 1}, "parted": {"In–O(X)": 1, "In–O": 7, "In(M)–O": 1}}, "gap_at_Γ_eV": {"r²SCAN+rVV10": 1.2, "PBE0-D3(BJ)": 2.92}}, "products": {"distances_Å": {"M–X": 2.6, "M–Y": 2.31, "Y–H": 1.5, "X–H": 1.0}, "Bader_charges": {"M": 1.89, "X": -1.33, "Y": -1.45, "H": 0.62}, "Y's_neighbours_Å": "H 1.03, H 1.05, In 2.23, In 2.31", "other_bonds_changed": {"made": {"In–O": 9, "In–N(Y)": 1, "In(M)–O": 1}, "parted": {"In–O": 7, "In–O(X)": 1, "In(M)–O": 1}}, "gap_at_Γ_eV": {"r²SCAN+rVV10": 1.25, "PBE0-D3(BJ)": 2.97}}, "rates": {"25 °C": {"log10_prefactor_per_s": 14.9, "log10_rate_once_there_per_s": 11.9, "log10_rate_at_1_bar_per_s": -8.1, "its_range_over_the_methods": [-15.6, -5.5], "free_energy_of_reaction_eV": 1.18}, "400 °C": {"log10_prefactor_per_s": 13.9, "log10_rate_once_there_per_s": 12.5, "log10_rate_at_1_bar_per_s": -1.3, "its_range_over_the_methods": [-4.6, -0.2], "free_energy_of_reaction_eV": 1.84}, "900 °C": {"log10_prefactor_per_s": 13.6, "log10_rate_once_there_per_s": 12.8, "log10_rate_at_1_bar_per_s": 1.2, "its_range_over_the_methods": [-0.7, 1.9], "free_energy_of_reaction_eV": 2.68}}}, "doubts": ["Some of these results are doubtful; see the notes after them."], "notes_on_the_results": {"doubts": ["With the gas taken from the path's start, the film relaxes to a form 0.25 eV over its first, so energies over the bare film may be too high by as much, and the barrier off by as much."]}}, {"cell": 3, "atoms_M_and_X": [21, 103], "chosen_for": "being typical", "outcome": "The path has one saddle. The barrier counts from another minimum of the molecule's, which lies 0.48 eV under the path's start. The molecule rests on another atom than M, and the barrier includes its move from there, where it may split more easily.", "over_the_free_gas_and_the_bare_film_eV": {"before the top": {"r²SCAN+rVV10": 2.1, "r²SCAN": 2.44, "rev-vdW-DF2": 2.49, "PBE0-D3(BJ)": 1.9}, "top": {"r²SCAN+rVV10": 2.6, "r²SCAN": 2.92, "rev-vdW-DF2": 2.99, "PBE0-D3(BJ)": 2.31}, "products": {"r²SCAN+rVV10": 1.91, "r²SCAN": 2.22, "rev-vdW-DF2": 2.34, "PBE0-D3(BJ)": 1.52}}, "barrier_eV": {"r²SCAN+rVV10": 0.5, "r²SCAN": 0.48, "rev-vdW-DF2": 0.5, "PBE0-D3(BJ)": 0.41}, "r²SCAN+rVV10": {"zero-point_energies_to_add_eV": {"before the top": 0.17, "top": 0.02, "products": 0.14}, "top's_imaginary_wavenumber_with_the_rest_of_the_film_held_per_cm": 346, "bare_film": {"M's_neighbours_Å": "O 2.12, O 2.16, O 2.18, O 2.20, O 2.23, O 2.40", "X's_neighbours_Å": "In 2.08, In 2.10, In 2.16, In 2.50", "angles_at_X_from_M_degrees": [100, 110, 127], "distances_Å": {"M–X": 2.16}, "Bader_charges": {"M": 1.92, "X": -1.28}, "gap_at_Γ_eV": {"r²SCAN+rVV10": 1.18, "PBE0-D3(BJ)": 2.91}}, "before the top": {"distances_Å": {"M–X": 2.13, "M–Y": 3.64, "Y–H": 1.03, "X–H": 3.2}, "Bader_charges": {"M": 1.92, "X": -1.27, "Y": -1.36, "H": 0.44}, "Y's_neighbours_Å": "H 1.03, H 1.03, H 1.04, In 2.22", "other_bonds_changed": {"made": {"In–N(Y)": 1, "In–O": 2}, "parted": {"In–O": 6}}, "gap_at_Γ_eV": {"r²SCAN+rVV10": 0.83, "PBE0-D3(BJ)": 2.6}}, "top": {"distances_Å": {"M–X": 3.27, "M–Y": 2.21, "Y–H": 1.19, "X–H": 1.31}, "Bader_charges": {"M": 1.92, "X": -1.27, "Y": -1.46, "H": 0.54}, "other_bonds_changed": {"made": {"In–O": 4, "In–N(Y)": 1}, "parted": {"In–O": 6}}, "gap_at_Γ_eV": {"r²SCAN+rVV10": 1.02, "PBE0-D3(BJ)": 2.77}}, "products": {"distances_Å": {"M–X": 3.3, "M–Y": 2.08, "Y–H": 2.58, "X–H": 1.03}, "Bader_charges": {"M": 1.88, "X": -1.31, "Y": -1.36, "H": 0.63}, "Y's_neighbours_Å": "H 1.00, H 1.01, In 2.08, In 2.12", "other_bonds_changed": {"made": {"In–O": 4, "In–N(Y)": 1}, "parted": {"In–O": 7}}, "gap_at_Γ_eV": {"r²SCAN+rVV10": 1.03, "PBE0-D3(BJ)": 2.75}}, "rates": {"25 °C": {"log10_prefactor_per_s": 15.2, "log10_rate_once_there_per_s": 6.8, "log10_rate_at_1_bar_per_s": -39.6, "its_range_over_the_methods": [-46.1, -34.7], "free_energy_of_reaction_eV": 2.53}, "400 °C": {"log10_prefactor_per_s": 14.0, "log10_rate_once_there_per_s": 10.2, "log10_rate_at_1_bar_per_s": -15.4, "its_range_over_the_methods": [-18.3, -13.2], "free_energy_of_reaction_eV": 3.21}, "900 °C": {"log10_prefactor_per_s": 13.6, "log10_rate_once_there_per_s": 11.4, "log10_rate_at_1_bar_per_s": -7.1, "its_range_over_the_methods": [-8.7, -5.8], "free_energy_of_reaction_eV": 4.08}}}}, {"cell": 3, "atoms_M_and_X": [23, 100], "chosen_for": "low products", "outcome": "The path has one saddle. The products' lowest form is 0.69 eV under the path's own end. M and X are still bonded at the path's end, so any barrier to their parting isn't included.", "over_the_free_gas_and_the_bare_film_eV": {"before the top": {"r²SCAN+rVV10": 0.84, "r²SCAN": 1.17, "rev-vdW-DF2": 1.16, "PBE0-D3(BJ)": 0.67}, "top": {"r²SCAN+rVV10": 1.7, "r²SCAN": 2.02, "rev-vdW-DF2": 2.05, "PBE0-D3(BJ)": 1.5}, "products": {"r²SCAN+rVV10": 0.11, "r²SCAN": 0.42, "rev-vdW-DF2": 0.54, "PBE0-D3(BJ)": -0.28}}, "barrier_eV": {"r²SCAN+rVV10": 0.86, "r²SCAN": 0.86, "rev-vdW-DF2": 0.89, "PBE0-D3(BJ)": 0.83}, "r²SCAN+rVV10": {"zero-point_energies_to_add_eV": {"before the top": 0.13, "top": 0.01, "products": 0.1}, "top's_imaginary_wavenumber_with_the_rest_of_the_film_held_per_cm": 330, "bare_film": {"angles_at_X_from_M_degrees": [95, 103, 124], "distances_Å": {"M–X": 2.15}, "Bader_charges": {"M": 1.93, "X": -1.26}, "gap_at_Γ_eV": {"r²SCAN+rVV10": 1.18, "PBE0-D3(BJ)": 2.91}}, "before the top": {"distances_Å": {"M–X": 2.27, "M–Y": 2.17, "Y–H": 1.03, "X–H": 2.51}, "Bader_charges": {"M": 1.94, "X": -1.25, "Y": -1.41, "H": 0.46}, "Y's_neighbours_Å": "H 1.02, H 1.03, H 1.07, In 2.17", "gap_at_Γ_eV": {"r²SCAN+rVV10": 0.99, "PBE0-D3(BJ)": 2.72}}, "top": {"distances_Å": {"M–X": 2.81, "M–Y": 2.22, "Y–H": 1.15, "X–H": 1.28}, "Bader_charges": {"M": 1.91, "X": -1.27, "Y": -1.45, "H": 0.53}, "other_bonds_changed": {"made": {"In–N(Y)": 1}}, "gap_at_Γ_eV": {"r²SCAN+rVV10": 0.95, "PBE0-D3(BJ)": 2.69}}, "products": {"distances_Å": {"M–X": 2.9, "M–Y": 2.14, "Y–H": 3.64, "X–H": 1.02}, "Bader_charges": {"M": 1.92, "X": -1.34, "Y": -1.44, "H": 0.64}, "Y's_neighbours_Å": "H 1.02, H 1.05, In 2.09, In 2.14", "other_bonds_changed": {"made": {"In–O": 2, "In–N(Y)": 1}, "parted": {"In–O": 5, "In–O(X)": 1}}, "gap_at_Γ_eV": {"r²SCAN+rVV10": 1.22, "PBE0-D3(BJ)": 2.96}}, "atoms_about_M_at_the_top_Å": "In(M) 0.00 0.00 0.00; H(H) -0.95 1.22 1.43; O -1.45 0.85 -1.29; O -1.46 -1.54 0.24; O 1.59 -0.48 1.37; O 1.03 -1.49 -1.21; O 1.52 1.14 -1.14; N(Y) 0.02 1.82 1.27; H -0.09 2.61 0.64; H 0.96 1.97 1.72; O(X) -2.18 0.89 1.53; In -2.64 2.34 -0.20; In -3.19 -0.96 1.83; O 2.32 2.56 1.75; O -0.45 0.69 3.98; In -1.55 2.32 3.01; O -1.70 3.80 1.11; O -4.25 0.86 -0.08; O -4.44 0.65 2.87", "rates": {"25 °C": {"log10_prefactor_per_s": 14.7, "log10_rate_once_there_per_s": 0.2, "log10_rate_at_1_bar_per_s": -24.1, "its_range_over_the_methods": [-30.1, -20.7], "free_energy_of_reaction_eV": 0.68}, "400 °C": {"log10_prefactor_per_s": 13.8, "log10_rate_once_there_per_s": 7.4, "log10_rate_at_1_bar_per_s": -8.4, "its_range_over_the_methods": [-11.1, -6.9], "free_energy_of_reaction_eV": 1.36}, "900 °C": {"log10_prefactor_per_s": 13.6, "log10_rate_once_there_per_s": 9.9, "log10_rate_at_1_bar_per_s": -2.9, "its_range_over_the_methods": [-4.4, -2.0], "free_energy_of_reaction_eV": 2.22}}}}, {"cell": 3, "atoms_M_and_X": [29, 62], "chosen_for": "being typical", "outcome": "The path has one saddle. The barrier counts from another minimum of the molecule's, which lies 0.25 eV under the path's start. The molecule rests on another atom than M, and the barrier includes its move from there, where it may split more easily. With the rest of the film held, the reacting atoms have no unstable vibration at the top, so their softest stands in for it, and any rate is rougher. The products' lowest form is 0.20 eV under the path's own end. M and X stay bonded in the products.", "over_the_free_gas_and_the_bare_film_eV": {"top": {"r²SCAN+rVV10": 2.41, "r²SCAN": 2.72, "rev-vdW-DF2": 2.81, "PBE0-D3(BJ)": 2.08}, "products": {"r²SCAN+rVV10": 1.56, "r²SCAN": 1.87, "rev-vdW-DF2": 2.04, "PBE0-D3(BJ)": 1.13}}, "r²SCAN+rVV10": {"zero-point_energies_to_add_eV": {"before the top": 0.15, "top": 0.04, "products": 0.11}, "bare_film": {"angles_at_X_from_M_degrees": [99, 102, 107], "distances_Å": {"M–X": 2.15}, "Bader_charges": {"M": 1.9, "X": -1.28}, "gap_at_Γ_eV": {"r²SCAN+rVV10": 1.18, "PBE0-D3(BJ)": 2.91}}, "before the top": {"distances_Å": {"M–X": 2.16, "M–Y": 4.92, "Y–H": 1.03, "X–H": 3.01}, "Bader_charges": {"M": 1.91, "X": -1.29, "Y": -1.39, "H": 0.46}, "Y's_neighbours_Å": "H 1.01, H 1.03, H 1.04, In 2.17", "other_bonds_changed": {"made": {"In–O": 1, "In–N(Y)": 1}, "parted": {"In–O": 2}}, "gap_at_Γ_eV": {"r²SCAN+rVV10": 0.91, "PBE0-D3(BJ)": 2.64}}, "top": {"distances_Å": {"M–X": 2.06, "M–Y": 3.13, "Y–H": 1.18, "X–H": 1.23}, "Bader_charges": {"M": 1.91, "X": -1.28, "Y": -1.38, "H": 0.58}, "other_bonds_changed": {"made": {"In–O": 2, "In–N(Y)": 1}, "parted": {"In–O(X)": 2, "In–O": 1}}, "gap_at_Γ_eV": {"r²SCAN+rVV10": 0.74, "PBE0-D3(BJ)": 2.45}}, "products": {"distances_Å": {"M–X": 2.24, "M–Y": 2.24, "Y–H": 3.25, "X–H": 0.99}, "Bader_charges": {"M": 1.95, "X": -1.3, "Y": -1.47, "H": 0.63}, "Y's_neighbours_Å": "H 1.03, H 1.04, In 2.24, In 2.28, In 2.39", "other_bonds_changed": {"made": {"In–O": 3, "In–N(Y)": 2, "In–O(X)": 1, "In(M)–O": 1}, "parted": {"In–O(X)": 2, "In–O": 4, "In(M)–O": 1}}, "gap_at_Γ_eV": {"r²SCAN+rVV10": 1.07, "PBE0-D3(BJ)": 2.82}}, "atoms_about_M_at_the_top_Å": "In(M) 0.00 0.00 0.00; O(X) 1.38 -1.48 0.37; O 1.02 1.42 -1.22; O -1.57 0.54 -1.38; O -0.64 -1.02 1.81; O 0.28 1.55 1.63; H(H) 1.47 -1.77 -0.83; O -1.48 -2.34 -0.81; H 1.18 -1.19 -2.62; N(Y) 1.43 -1.94 -2.00; O 3.09 0.18 1.91; In 2.59 0.68 -2.58; In 0.95 -1.91 3.15; In 3.39 -1.63 0.93; In -0.34 -3.12 -2.32; O -0.94 -1.41 -3.64; H 2.32 -2.31 -2.32; O 2.57 -3.05 2.22; O 2.10 -0.80 -4.21; O 2.59 -4.04 -0.59; O 1.03 -4.19 -3.61", "rates": {"25 °C": {"log10_prefactor_per_s": 14.5, "log10_rate_at_1_bar_per_s": -36.7, "its_range_over_the_methods": [-43.5, -31.3], "free_energy_of_reaction_eV": 2.14}, "400 °C": {"log10_prefactor_per_s": 13.7, "log10_rate_at_1_bar_per_s": -14.0, "its_range_over_the_methods": [-17.0, -11.6], "free_energy_of_reaction_eV": 2.8}, "900 °C": {"log10_prefactor_per_s": 13.5, "log10_rate_at_1_bar_per_s": -6.1, "its_range_over_the_methods": [-7.9, -4.8], "free_energy_of_reaction_eV": 3.64}}}}, {"cell": 3, "atoms_M_and_X": [35, 75], "chosen_for": "being typical", "outcome": "The path has one saddle. The molecule rests on another atom than M, and the barrier includes its move from there, where it may split more easily. With the rest of the film held, the reacting atoms have no unstable vibration at the top, so their softest stands in for it, and any rate is rougher. The products' lowest form is 0.80 eV under the path's own end. M and X stay bonded in the products.", "over_the_free_gas_and_the_bare_film_eV": {"before the top": {"r²SCAN+rVV10": 1.9, "r²SCAN": 2.28, "rev-vdW-DF2": 2.01, "PBE0-D3(BJ)": 2.01}, "top": {"r²SCAN+rVV10": 2.82, "r²SCAN": 3.19, "rev-vdW-DF2": 2.99, "PBE0-D3(BJ)": 2.83}, "products": {"r²SCAN+rVV10": 1.68, "r²SCAN": 2.04, "rev-vdW-DF2": 1.88, "PBE0-D3(BJ)": 1.59}}, "barrier_eV": {"r²SCAN+rVV10": 0.92, "r²SCAN": 0.91, "rev-vdW-DF2": 0.98, "PBE0-D3(BJ)": 0.82}, "r²SCAN+rVV10": {"zero-point_energies_to_add_eV": {"before the top": 0.13, "top": 0.06, "products": 0.11}, "bare_film": {"M's_neighbours_Å": "O 2.10, O 2.19, O 2.20, O 2.22, O 2.24, O 2.33", "X's_neighbours_Å": "In 2.09, In 2.11, In 2.24, In 2.38", "angles_at_X_from_M_degrees": [99, 100, 103], "distances_Å": {"M–X": 2.24}, "Bader_charges": {"M": 1.92, "X": -1.27}, "gap_at_Γ_eV": {"r²SCAN+rVV10": 1.18, "PBE0-D3(BJ)": 2.91}}, "before the top": {"distances_Å": {"M–X": 2.13, "M–Y": 2.93, "Y–H": 1.07, "X–H": 2.81}, "Bader_charges": {"M": 1.9, "X": -1.26, "Y": -1.38, "H": 0.51}, "Y's_neighbours_Å": "H 1.02, H 1.02, H 1.07, In 2.33", "other_bonds_changed": {"made": {"In–O": 5, "In–N(Y)": 1}, "parted": {"In–O": 7, "In(M)–O": 1}}, "gap_at_Γ_eV": {"r²SCAN+rVV10": 0.85, "PBE0-D3(BJ)": 2.55}}, "top": {"distances_Å": {"M–X": 2.59, "M–Y": 2.59, "Y–H": 1.45, "X–H": 1.05}, "Bader_charges": {"M": 1.88, "X": -1.3, "Y": -1.35, "H": 0.57}, "other_bonds_changed": {"made": {"In–O": 5, "In–N(Y)": 1}, "parted": {"In–O": 4, "In–O(X)": 1, "In(M)–O": 1}}, "gap_at_Γ_eV": {"r²SCAN+rVV10": 0.7, "PBE0-D3(BJ)": 2.4}}, "products": {"distances_Å": {"M–X": 2.22, "M–Y": 2.22, "Y–H": 3.2, "X–H": 1.04}, "Bader_charges": {"M": 1.91, "X": -1.32, "Y": -1.39, "H": 0.64}, "Y's_neighbours_Å": "H 1.02, H 1.02, In 2.13, In 2.22", "other_bonds_changed": {"made": {"In–O": 8, "In–N(Y)": 1}, "parted": {"In–O": 7, "In–O(X)": 1, "In(M)–O": 1}}, "gap_at_Γ_eV": {"r²SCAN+rVV10": 0.95, "PBE0-D3(BJ)": 2.65}}, "atoms_about_M_at_the_top_Å": "In(M) 0.00 0.00 0.00; O -1.23 0.94 -1.33; O -0.11 -2.10 -0.19; O 0.80 1.08 1.65; O 1.52 1.24 -0.96; H(H) -1.04 -0.31 1.91; H -2.31 0.83 0.54; O(X) -0.41 -1.04 2.33; N(Y) -1.99 0.71 1.50; In 1.46 -0.34 3.01; H -2.81 0.28 1.93; In -1.01 2.39 2.44; O -3.36 -1.56 0.79; O -2.19 3.37 0.85; O 1.71 -2.44 2.96; In -1.83 -1.07 3.87; O -1.88 -3.03 2.74; O -1.68 1.08 4.20; O -4.40 1.74 0.25; In -0.01 -3.60 3.83", "rates": {"25 °C": {"log10_prefactor_per_s": 13.7, "log10_rate_once_there_per_s": -1.9, "log10_rate_at_1_bar_per_s": -44.1, "its_range_over_the_methods": [-50.3, -44.1], "free_energy_of_reaction_eV": 2.27}, "400 °C": {"log10_prefactor_per_s": 13.2, "log10_rate_once_there_per_s": 6.3, "log10_rate_at_1_bar_per_s": -17.3, "its_range_over_the_methods": [-20.0, -17.3], "free_energy_of_reaction_eV": 2.95}, "900 °C": {"log10_prefactor_per_s": 13.1, "log10_rate_once_there_per_s": 9.2, "log10_rate_at_1_bar_per_s": -8.0, "its_range_over_the_methods": [-9.6, -8.0], "free_energy_of_reaction_eV": 3.82}}}, "doubts": ["Some of these results are doubtful; see the notes after them."], "notes_on_the_results": {"doubts": ["With the gas taken from the path's start, the film relaxes to a form 0.89 eV over its first, so energies over the bare film may be too high by as much, and the barrier off by as much."]}}, {"cell": 3, "atoms_M_and_X": [39, 55], "chosen_for": "a low top", "outcome": "The path has one saddle. The products' lowest form is 0.10 eV under the path's own end.", "over_the_free_gas_and_the_bare_film_eV": {"before the top": {"r²SCAN+rVV10": 0.39, "r²SCAN": 0.72, "rev-vdW-DF2": 0.74, "PBE0-D3(BJ)": 0.19}, "top": {"r²SCAN+rVV10": 0.7, "r²SCAN": 1.03, "rev-vdW-DF2": 1.11, "PBE0-D3(BJ)": 0.47}, "products": {"r²SCAN+rVV10": 0.55, "r²SCAN": 0.88, "rev-vdW-DF2": 0.89, "PBE0-D3(BJ)": 0.35}}, "barrier_eV": {"r²SCAN+rVV10": 0.31, "r²SCAN": 0.32, "rev-vdW-DF2": 0.37, "PBE0-D3(BJ)": 0.28}, "r²SCAN+rVV10": {"zero-point_energies_to_add_eV": {"before the top": 0.17, "top": 0.11, "products": 0.12}, "top's_imaginary_wavenumber_with_the_rest_of_the_film_held_per_cm": 241, "film_relaxed_lower_by_eV": 0.34, "bare_film": {"M's_neighbours_Å": "O 2.04, O 2.09, O 2.12, O 2.21, O 2.23", "X's_neighbours_Å": "In 2.18, In 2.18, In 2.21, In 2.35", "angles_at_X_from_M_degrees": [86, 94, 146], "distances_Å": {"M–X": 2.21}, "Bader_charges": {"M": 1.89, "X": -1.27}, "gap_at_Γ_eV": {"r²SCAN+rVV10": 0.98, "PBE0-D3(BJ)": 2.75}}, "before the top": {"distances_Å": {"M–X": 2.96, "M–Y": 2.17, "Y–H": 1.02, "X–H": 1.88}, "Bader_charges": {"M": 1.88, "X": -1.29, "Y": -1.38, "H": 0.49}, "Y's_neighbours_Å": "H 1.02, H 1.03, H 1.03, In 2.17", "other_bonds_changed": {"made": {"In–O": 6, "In–O(X)": 2}, "parted": {"In–O": 10, "In–O(X)": 1}}, "gap_at_Γ_eV": {"r²SCAN+rVV10": 1.09, "PBE0-D3(BJ)": 2.85}}, "top": {"distances_Å": {"M–X": 3.11, "M–Y": 2.19, "Y–H": 1.84, "X–H": 0.98}, "Bader_charges": {"M": 1.86, "X": -1.33, "Y": -1.34, "H": 0.64}, "other_bonds_changed": {"made": {"In–O": 7, "In–N(Y)": 1, "In–O(X)": 1}, "parted": {"In–O": 10, "In–O(X)": 1}}, "gap_at_Γ_eV": {"r²SCAN+rVV10": 0.81, "PBE0-D3(BJ)": 2.48}}, "products": {"distances_Å": {"M–X": 3.12, "M–Y": 2.14, "Y–H": 2.74, "X–H": 1.03}, "Bader_charges": {"M": 1.87, "X": -1.34, "Y": -1.37, "H": 0.63}, "Y's_neighbours_Å": "H 1.02, H 1.03, In 2.14, In 2.25", "other_bonds_changed": {"made": {"In–O": 8, "In–N(Y)": 1, "In–O(X)": 1}, "parted": {"In–O": 11, "In–O(X)": 1}}, "gap_at_Γ_eV": {"r²SCAN+rVV10": 1.01, "PBE0-D3(BJ)": 2.72}}, "atoms_about_M_at_the_top_Å": "In(M) 0.00 0.00 0.00; O 1.08 -0.55 1.70; O 0.88 0.21 -1.88; O 0.44 2.06 0.27; O -1.95 0.60 0.65; N(Y) -0.43 -1.97 -0.85; H 0.11 -1.74 -1.69; H -1.41 -1.87 -1.15; H(H) -1.42 -2.66 0.54; O(X) -1.70 -2.22 1.37; In 0.36 -2.48 2.17; In -2.20 -0.10 2.56; O -2.31 -0.73 -2.62; O 1.96 -2.77 -1.68; O -0.96 -1.37 3.75; In 0.37 -4.21 -1.09; O -1.36 -4.62 0.09; In -3.79 -2.72 1.30; O -1.40 -3.93 -2.64; O -3.89 -1.36 2.85; O -0.50 -4.18 3.12; O -3.17 -4.26 2.62", "rates": {"25 °C": {"log10_prefactor_per_s": 13.7, "log10_rate_once_there_per_s": 8.4, "log10_rate_at_1_bar_per_s": -8.9, "its_range_over_the_methods": [-15.8, -5.1], "free_energy_of_reaction_eV": 1.14}, "400 °C": {"log10_prefactor_per_s": 13.5, "log10_rate_once_there_per_s": 11.1, "log10_rate_at_1_bar_per_s": -1.6, "its_range_over_the_methods": [-4.7, 0.1], "free_energy_of_reaction_eV": 1.82}, "900 °C": {"log10_prefactor_per_s": 13.5, "log10_rate_once_there_per_s": 12.1, "log10_rate_at_1_bar_per_s": 1.1, "its_range_over_the_methods": [-0.7, 2.0], "free_energy_of_reaction_eV": 2.69}}}}], "run_times": ["r²SCAN+rVV10 relaxation of the film alone, in VASP, 3 runs (105 atoms): 476 to 621 s each on 16 vCPUs (Intel Xeon).", "a search for the reaction's paths with the learned potential PET-MAD and D3(BJ), 3 runs (109 atoms): 4,157 to 4,203 s each on 8 vCPUs (Intel Xeon).", "r²SCAN+rVV10 search for the saddle and its two sides, in VASP, with the learned potential PET-MAD choosing the steps, 7 runs (109 atoms): 4,141 to 29,189 s each on 16 vCPUs (AMD EPYC, Intel Xeon).", "r²SCAN+rVV10 relaxation of the products, in VASP, with the learned potential PET-MAD choosing the steps, 7 runs (109 atoms): 440 to 1,035 s each on 16 vCPUs (AMD EPYC, Intel Xeon).", "r²SCAN+rVV10 relaxation of the film once the gas is taken out, in VASP, with the learned potential PET-MAD choosing the steps, 7 runs (105 atoms): 1,491 to 3,290 s each on 16 vCPUs (AMD EPYC, Intel Xeon).", "a search for the molecule's other poses with the learned potential PET-MAD and D3(BJ), 6 runs (109 atoms): 92 to 131 s each on 4 vCPUs (AMD EPYC).", "single points in r²SCAN+rVV10, then rev-vdW-DF2, then r²SCAN, then PBE0-D3(BJ), in VASP, 22 runs (4 to 109 atoms): 165 to 19,815 s each on 16 vCPUs (AMD EPYC, Intel Xeon).", "r²SCAN+rVV10 vibrations of the reacting atoms, by finite differences, in VASP, 24 runs (105 to 109 atoms): 1,460 to 17,564 s each on 16 vCPUs (AMD EPYC, Intel Xeon).", "r²SCAN+rVV10 single points with no spin, opposed spins and as a triplet, in VASP, 12 runs (109 atoms): 1,846 to 4,754 s each on 16 vCPUs (AMD EPYC, Intel Xeon).", "r²SCAN+rVV10 relaxation of the intact molecule, in VASP, with the learned potential PET-MAD choosing the steps (109 atoms): 293 s on 16 vCPUs (AMD EPYC).", "r²SCAN+rVV10 relaxation and vibrations of the free gas, in VASP (4 atoms): 650 s on 16 vCPUs (Intel Xeon)."]}